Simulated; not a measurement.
{"formula": "Hf4BN3", "space_group": "Pm-3m", "property": "phonon-limited electrical resistivity", "method": {"name": "Harmonic phonons and their coupling to the electrons by linear response in r²SCAN, without spin–orbit coupling, and then the Boltzmann equation, whose result our own script scales to the converged plasma energy", "program": "dft", "known_error": "In our tests it gave 0.35 to 1.6 times the measured resistivities of 37 compounds, and typically 0.85 times."}, "notes": ["The mesh of phonons stands for a supercell 14 Å wide. The electrons' smearing of 0.4 eV, with which the phonons were calculated, can hide a weak charge-density wave. For the sums over the Fermi surface, the phonons and their coupling were interpolated onto a much denser mesh.", "The wire is a square one along an edge of the cubic cell, whose walls scatter every electron diffusely. Wires in other directions may differ: in our two tests on cubic metals, they gave up to 7% more in NiAl, and about twice as much in ReO₃.", "In our tests on 20 superconductors, λ in r²SCAN was typically 1.5 times the value inferred from experiment."], "caution": "Some of these results are doubtful; see the notes after them.", "structure": {"cell": {"a": 4.592}, "sites": [["Hf", "1a", 0, 0, 0], ["Hf", "3c", 0, 0.5, 0.5], ["B", "1b", 0.5, 0.5, 0.5], ["N", "3d", 0.5, 0, 0]], "relaxed_in": "r²SCAN", "starting_structure": "a calculated one, made by putting other elements into a structure from the Materials Project or the Crystallography Open Database and relaxing it with the learned potential PET-OMat"}, "values": {"resistivity_300K_microohm_cm": 21, "resistivity_rise_300K_percent_per_K": 0.43, "resistivity_77K_microohm_cm": 2.7, "resistivity_of_8nm_wire_along_best_of_three_axes_300K_microohm_cm": 32, "current_weighted_mean_free_path_300K_nm": 6.9, "drude_lifetime_300K_fs": 7.1, "electronic_thermal_conductivity_by_wiedemann_franz_300K_W_per_m_K": 35, "plasma_energy_eV": 5.8, "root_mean_square_fermi_speed_1e6_m_per_s": 0.77, "states_of_both_spins_at_fermi_level_per_eV_per_atom": 0.26, "electron_phonon_coupling_lambda": 0.6, "transport_electron_phonon_coupling": 0.74, "phonon_energy_below_which_half_of_the_transport_coupling_lies_meV": 20, "phonon_energy_below_which_half_of_the_resistivity_at_77K_lies_meV": 12}, "ground_state": {"method": "r²SCAN", "program": "dft", "energy_above_hull_meV_per_atom": 0, "magnetic_order": "none"}, "notes_on_the_results": {"notes": ["In μΩ cm, the resistivity is 1207 times the transport coupling, λ_tr, over the square of the plasma energy in eV, times 0.85 for how fully 300 K excites the phonons, and times 0.91 for the rest: the current favours the states that scatter least, and the bands change within kT of the Fermi level. The rise with temperature and the value at 77 K are by Ziman's formula, which at 77 K lay 10 to 80% above the full Boltzmann equation in our tests.", "The mean free path isn't scaled to the converged plasma energy, and its convergence with the mesh for the Fermi surface wasn't checked. With an eighth of the points on the mesh for the Fermi surface, the resistivity comes out 11% lower, and the wire's differs by 5%. That is usually mostly the coarser mesh's own error, and no error bar. The full mesh's density of states is within 3% of the converged one. The phonons' own mesh wasn't refined. The phonons were calculated directly at none of the wavevectors that would double the primitive cell, so an instability there could be missed."]}, "run_times": {"this_property": ["r²SCAN single point, 2 runs (8 atoms): 4 s (5×5×5 k-mesh) and 25 s (11×11×11 k-mesh) on 4 vCPUs.", "r²SCAN relaxation (8 atoms, 500 k-points, 2 steps): 4 s on 4 vCPUs (AMD EPYC 9R45).", "r²SCAN DFPT electron–phonon coupling with its ground state, Boltzmann resistivity and Eliashberg equations (8 atoms, 6×6×6 k-mesh, 3×3×3 q-mesh, 18×18×18 fine k- and q-mesh): 29 min on 16 vCPUs (AMD EPYC).", "Together these used 7.7 vCPU-hours."]}}